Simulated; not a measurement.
{"formula": "LaSb3Te6", "space_group": "P2_1/m", "property": "self-trapping of a carrier as a small polaron", "of": {"carrier": "hole"}, "method": {"name": "r²SCAN+rVV10 supercell at one k-point, searched from several distortions in PBEsol, with the carrier's self-interaction avoided by taking its energy from an orbital of the distorted, neutral cell and its forces from a run with a twentieth of it", "program": "VASP 6.6.1, with our DFT code for the permittivities", "known_error": "In 34 cases in oxides and halides, of which only three were free holes, it agreed with measurement on whether a carrier traps itself."}, "notes": ["Only a few of the crystal's bonds and sites were distorted, so a trap elsewhere isn't ruled out.", "The values leave out spin–orbit coupling.", "The remaining notes are on the crystal's structure and ground state.", "Without spin–orbit coupling, a narrow gap in r²SCAN+rVV10 of a compound of Sb, Te, Hg or Tl can be too wide as well as too narrow.", "With spin–orbit coupling a gap in r²SCAN+rVV10 is usually too narrow, so it needn't be nearer the real one than the gap without."], "caution": "The crystal's structure or ground state is in some doubt; see the notes after the results.", "values": {"trapping_energy_eV": 0.0}, "structure": {"cell": {"a": 13.04, "b": 4.298, "c": 13.028, "beta": 109.71}, "sites": [["La", "2e", 0.1941, 0.25, 0.0425], ["Sb", "2e", 0.3466, 0.25, 0.4537], ["Sb", "2e", 0.6073, 0.25, 0.1432], ["Sb", "2e", 0.9508, 0.25, 0.6917], ["Te", "2e", 0.1286, 0.25, 0.476], ["Te", "2e", 0.2346, 0.25, 0.798], ["Te", "2e", 0.5659, 0.25, 0.3867], ["Te", "2e", 0.6013, 0.25, 0.9208], ["Te", "2e", 0.756, 0.25, 0.7456], ["Te", "2e", 0.9743, 0.25, 0.1141]], "relaxed_in": "r²SCAN+rVV10", "starting_structure": "a guess, made by putting other elements into a known structure and scaling its cell"}, "ground_state": {"method": "r²SCAN+rVV10", "program": "our DFT code", "energy_above_hull_meV_per_atom": 33, "magnetic_order": "none"}, "notes_on_the_results": {"notes": ["The supercell has 60 atoms, and its images lie 12.9 Å apart. In that cell, at one mean-value k-point, away from Γ, VASP relaxed six starting distortions with PBEsol, in which none bound the hole, and then the likeliest of them with r²SCAN+rVV10. In r²SCAN+rVV10, at that k-point, the undistorted cell's highest filled orbital is 77% on Te, 16% on Sb and 7% on La, counting only what lies within spheres about the atoms.", "No self-trapped hole was found. From the likeliest starting structure it spread too far to count as localised in both functionals, even when the forces that it exerts on the atoms were artificially increased. So the trapping energy is given as 0. A large polaron, wider than the cell, isn't ruled out.", "A starting distortion around a single atom was calculated for Te and Sb, and for no other element. A lower state may have been missed, since the starting structures covered three of the six sites of Te.", "The remaining notes are on the crystal's structure and ground state.", "The ground state's band edges weren't searched for again with spin–orbit coupling, so its gap with that may be too wide."]}, "run_times": {"this_property": ["Our DFT code, r²SCAN single point (20 atoms, 18 k-points): 24 s on 4 vCPUs (AMD EPYC).", "Our DFT code, r²SCAN single point (20 atoms, 56 k-points): 14 s on 16 vCPUs (AMD EPYC).", "Our DFT code, r²SCAN single point with band energies, 4 runs (20 atoms, 40 k-points): from 21 s (bands at 26 k-points) to 44 s (bands at 86 k-points) on 16 vCPUs (AMD EPYC), summing to 1.9 min.", "Our DFT code, r²SCAN DFPT Γ-point phonons, permittivity and Born charges with their ground state (20 atoms, 56 k-points, 312-point k-mesh for the density and further k-points of its own for the field's response): 5.5 min on 32 vCPUs (AMD EPYC)."]}}